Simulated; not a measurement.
{"formula": "LiCoF4", "space_group": "P2_1/c", "property": "dielectric response", "method": {"name": "r²SCAN+U (U = 2.3 eV on Co) finite displacements for the vibrations and the Born charges, by forces and Berry phases, and HSE06 perturbation theory for the electronic permittivity, at 0 K, in its magnetic order", "program": "dft", "known_error": "In our tests of this method on magnetic insulators in which HSE06 gave a value, most of them with a U, the electronic permittivity was typically 5% from the measured one (12 crystals, whose mean errors reached 10%), and the static one typically 7% (15, many measured at room temperature, whose mean errors reached 21%)."}, "notes": ["Perturbation theory here doesn't take r²SCAN with spin, so the electronic permittivity is HSE06's, on the same structure.", "The indices and the reflectance, at normal incidence, hold well below the gap and above the vibrations, and the polarisability is by Clausius and Mossotti's relation. A single permittivity is a mean over directions, and the single index and the reflectance follow from the mean electronic permittivity. The principal indices are listed lowest first, and the birefringence is their spread.", "Tensors have x along a and y in the plane of a and b, and a Born tensor is that of the atom at its site's listed position, with a row for each direction of the field. An element's sites are numbered in the structure's order.", "The listed frequencies are harmonic, at Γ and transverse, with each degenerate set given once. Stability away from Γ wasn't calculated.", "The remaining notes are on the crystal's structure and ground state.", "In our tests on five chlorides and bromides, the gap in r²SCAN with a U was up to 1.5 eV too narrow. We have tested no fluoride, whose gap may be several eV too narrow.", "r²SCAN+U can choose the wrong magnetic order, or give one to a crystal that really has none."], "values": {"static_permittivity": 7.96, "electronic_permittivity": 2.5, "ionic_permittivity": 5.46, "refractive_index": 1.58, "principal_refractive_indices": [1.572, 1.572, 1.6], "birefringence": 0.028, "reflectance_below_the_gap": 0.051, "electronic_polarisability_Å3_per_formula_unit": 5.09, "static_permittivity_tensor": [[7.61, 0, -0.29], [0, 8.09, 0], [-0.29, 0, 8.17]], "electronic_permittivity_tensor": [[2.52, 0, 0.04], [0, 2.47, 0], [0.04, 0, 2.51]], "born_charges_e": [{"site": "Li", "mean": 1.19, "tensor": [[1.32, 0.28, 0.21], [0.11, 1.09, -0.25], [0.17, 0.08, 1.15]]}, {"site": "Co", "mean": 3.22, "tensor": [[3.06, -0.2, -0.11], [0.01, 3.27, 0.1], [-0.11, -0.31, 3.33]]}, {"site": "F1", "mean": -1.07, "tensor": [[-1.33, 0.4, -0.28], [0.41, -0.96, 0.07], [-0.25, 0.09, -0.92]]}, {"site": "F2", "mean": -1.14, "tensor": [[-0.86, -0.35, 0.23], [-0.35, -1.22, 0.55], [0.22, 0.59, -1.32]]}], "infrared_active_frequencies_cm-1": [135, 156, 178, 197, 215, 224, 229, 239, 246, 259, 281, 287, 304, 354, 357, 428, 442, 467, 473, 591, 596], "permittivity_that_each_adds": [0.06, 0.21, 0.06, 0.43, 0.0, 0.04, 0.15, 0.51, 0.75, 0.72, 0.17, 0.32, 0.37, 0.03, 0.73, 0.07, 0.1, 0.34, 0.21, 0.14, 0.04], "other_optical_frequencies_cm-1": [62, 172, 191, 196, 217, 269, 313, 337, 412, 430, 525, 580], "highest_polar_longitudinal_frequency_cm-1": 683}, "structure": {"cell": {"a": 5.431, "b": 4.653, "c": 5.567, "beta": 114.67}, "sites": [["Li", "2a", 0, 0, 0], ["Co", "2d", 0.5, 0, 0.5], ["F", "4e", 0.1739, 0.1853, 0.3678], ["F", "4e", 0.3541, 0.7078, 0.6607]], "relaxed_in": "r²SCAN+U (U = 2.3 eV on Co)", "starting_structure": "a measured one from the Crystallography Open Database"}, "ground_state": {"method": "r²SCAN+U", "program": "dft", "energy_above_hull_meV_per_atom": 0, "magnetic_order": "antiferromagnetic"}, "notes_on_the_results": {"notes": ["Of the 5.46 that the ions add to the mean permittivity, 0.75 comes from the vibration at 246 cm⁻¹ (kinetic energy 67% Li and 31% F), 0.73 from that at 357 cm⁻¹ (45% F, 35% Li and 20% Co) and 0.72 from that at 259 cm⁻¹ (63% Li and 36% F). The lowest vibration that adds 0.1 or more is at 156 cm⁻¹ (70% F and 22% Co), and adds 0.21. The polar vibrations' mean frequency, weighted by what each adds and taken over inverse squares, is 264 cm⁻¹.", "The lowest optical vibration's kinetic energy is 100% F, and the highest one's 58% F and 34% Co.", "The structure's symmetry forbids piezoelectricity.", "For comparison, the crystal was relaxed again and calculated wholly in PBEsol, with a U of 3.32 eV on Co. Its volume there is 1.2% larger. Its gap on the k-mesh is then 2.11 eV. That gives a mean electronic permittivity of 3.03 and a static one of 9.43, with the lowest vibration at 64 cm⁻¹. That relaxation, and any run in PBEsol with phonons or Berry phases, count in this record's times, but not in its values."]}, "run_times": {"this_property": ["r²SCAN+U finite-difference Γ-point phonons with their ground state (24 atoms, 60 k-points, spin-polarised): 6.3 min on 16 vCPUs (AMD EPYC).", "r²SCAN+U single point with Berry-phase polarisation, 19 runs (24 atoms, 126 k-points, spin-polarised): 13 to 48 s each on 16 vCPUs (AMD EPYC), summing to 12 min.", "HSE06 single point (24 atoms, 18 k-points, spin-polarised): 3.4 min on 16 vCPUs (AMD EPYC).", "HSE06 DFPT permittivity and Born charges with their ground state (24 atoms, 18 k-points, further k-points of its own for the field's response, spin-polarised): 3.4 min on 32 vCPUs (AMD EPYC).", "PBEsol+U single point, 4 runs (24 atoms, spin-polarised): from 9 s (24 k-points, light settings) to 17 s (40 k-points) on 4 vCPUs (AMD EPYC), summing to 49 s.", "PBEsol+U single point (24 atoms, 150 k-points, spin-polarised): 13 s on 16 vCPUs (AMD EPYC).", "PBEsol+U search for the lowest filling of the orbitals, 2 runs (24 atoms, 12 k-points, spin-polarised, light settings): 7 to 30 s each on 4 vCPUs (AMD EPYC).", "PBEsol+U relaxation (24 atoms, 40 k-points, spin-polarised, 6 steps): 8 s on 16 vCPUs (AMD EPYC).", "PBEsol+U single point with band energies, 2 runs (24 atoms, 150 k-points, spin-polarised): 13 s (bands at 15 k-points) and 24 s (bands at 93 k-points) on 16 vCPUs (AMD EPYC).", "PBEsol+U DFPT Γ-point phonons, permittivity and Born charges with their ground state (24 atoms, 60 k-points, further k-points of its own for the field's response, spin-polarised): 2.0 min on 16 vCPUs (AMD EPYC).", "Together these used 8.5 vCPU-hours."]}}